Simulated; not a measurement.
{"fragment": "CHCHO", "formula": "C2H2O", "face": "Cu(111)", "about": "Part of a network of reactions for the thermal atomic layer deposition of Cu on itself. The slab was cut from the crystal at rev-vdW-DF2's lattice (a = 3.608 Å), and is 6.2 Å thick, with its lowest 50% of atoms held. In rev-vdW-DF2's tests of this slab with Cl, CO and an adatom, a finer k-mesh than the energies' moved an energy of adsorption by up to 0.02 eV (1.4%), a wider cell (where the site was the same) by 0.03 eV (2.2%), and more held layers by 0.04 eV (3.0%), where the percentages are of those energies' mean size.", "method": "Plane-wave PAW DFT. rev-vdW-DF2 made the structures and vibrations, from starts that learned potentials proposed, and r²SCAN+rVV10, optB88-vdW and RPBE are single points on those structures. optB88-vdW is close kin to rev-vdW-DF2, so their agreement shows little, and RPBE has no dispersion, so it binds large fragments too weakly. A star marks what is adsorbed. Each fragment is alone in its cell on a clean face, where a film that grows is crowded and rough. Energies are electronic, with no zero-point energy unless they say so. The slab is Cu64, with its lowest 32 atoms held, in a cell of 0.90 nm² by 22.5 Å, with a dipole correction. Its k-mesh is 2×2 shifted for structures and 4×4 shifted for energies, which are extrapolated from a Gaussian smearing of 0.2 eV. Each energy had a search for lower electronic states. rev-vdW-DF2's also tested for a magnet, and the other methods have spin only where it found one. Free molecules and solids were relaxed in rev-vdW-DF2 too, in cells and meshes of their own, and each method has one cutoff for them and the slab. Atoms count as bonded within 1.22 times the sum of their covalent radii plus 0.1 Å, and hollows of different stacking aren't told apart. Wavenumbers are with the slab held still, so by the reduced mass the stretch of a bond to one of its atoms is too low, by up to about half where that atom is much the lighter.", "search": "The learned potential PET-MAD relaxed 112 starts, which were made by docking it at random sites. It then tried 64 changes to the lowest. Another learned potential relaxed 144 more starts. DFT relaxed 2 of the proposed structures.", "known_errors": ["Against 9 binding energies of H, O and small molecules on Ru, Rh and Ir, derived from measurements, the mean absolute error was 0.33 eV (29% of the mean size) in rev-vdW-DF2, 0.49 (43%) in r²SCAN+rVV10, 0.33 (29%) in optB88-vdW and 0.29 (25%) in RPBE. In rev-vdW-DF2, all of them were too strong. RPBE's error is mostly that of NH₃ and two alkanes, which it binds too weakly or not at all. In rev-vdW-DF2, 7 differences between them of over 0.2 eV (0.61 on average) were 25% off, and 100% had the right sign. So rev-vdW-DF2 missed our pass mark (0.2 eV and 25%, with differences under 50% off and 85% right in sign). Trends between faces are barely tested. No measured case had a halogen, a precursor or a large ligand, or was on Mo or a compound.", "A random 75 early fragments were searched again, about three times as hard and from another seed. In rev-vdW-DF2 that found a state over 0.1 eV lower (3% of a mean formation energy) in 6 of them, by at most 0.8 eV. The larger ones among them had had about 50 to 65 starts on PET-MAD, where later ones have 112."], "formation_energy_eV": {"reaction": "2 CH4(g) + H2O(g) → CHCHO* + 4 H2(g)", "rev-vdW-DF2": 3.15, "r²SCAN+rVV10": 3.2, "optB88-vdW": 3.08, "RPBE": 4.1, "range": "1.02 eV, 30% of their mean size (0.12 eV without RPBE)", "signs": "agree"}, "in_rev-vdW-DF2": {"bonded": "C to 3 Cu; O to 1 Cu", "bonds_to_the_slab_Å": {"C1–Cu(s)": [2.03, 2.04, 2.31], "O5–Cu(s)": [1.98]}, "own_bonds_Å": {"C1–H2": 1.1, "C1–C3": 1.42, "C3–H4": 1.11, "C3–O5": 1.28}, "bader_charge_e": -0.75, "bader_charges_e": {"C1": -0.47, "H2": 0.02, "C3": 0.77, "H4": 0.04, "O5": -1.11}, "work_function_eV": {"clean": 5.02, "with_it": 4.86}, "d_band_centre_of_the_bonded_atoms_when_clean_eV": -2.44, "largest_move_of_a_slab_atom_Å": 0.1, "wavenumbers_cm-1": "78 107 222 269 288 382 658 743 918 1066 1202 1311 1400 2899 2928", "structure_Å": "C1 0.00 0.00 1.54; H2 -0.80 0.47 2.14; C3 0.98 -0.57 2.38; H4 0.83 -0.49 3.48; O5 2.05 -1.19 2.04; Cu(s) -1.52 0.87 0.03; Cu(s) -0.30 -1.35 0.05; Cu(s) 1.02 0.94 0.05; Cu(s) 2.36 -1.36 0.09"}, "run_times": ["a search for a fragment's poses with the learned potential PET-MAD (69 atoms): 407 s on 16 vCPUs (Intel Xeon).", "relaxations with a learned potential, and not DFT (69 atoms): 25 s on one shared H100.", "rev-vdW-DF2 relaxation of a slab, 3 runs (64 to 69 atoms): 33 to 106 s each on 16 vCPUs (AMD EPYC).", "rev-vdW-DF2 single point on a slab, with a search for lower electronic states, 3 runs (64 to 69 atoms): 61 to 339 s each on 16 vCPUs (AMD EPYC, Intel Xeon).", "r²SCAN+rVV10 single point on a slab, with a search for lower electronic states, 2 runs (64 to 69 atoms): 156 to 233 s each on 16 vCPUs (AMD EPYC).", "optB88-vdW single point on a slab, with a search for lower electronic states, 2 runs (64 to 69 atoms): 51 to 182 s each on 16 vCPUs (AMD EPYC, Intel Xeon).", "RPBE single point on a slab, with a search for lower electronic states, 2 runs (64 to 69 atoms): 42 to 59 s each on 16 vCPUs (AMD EPYC).", "rev-vdW-DF2 force constants of an adsorbate by finite differences in the DFT code (69 atoms): 1,705 s on 16 vCPUs (Intel Xeon)."]}